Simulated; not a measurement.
{"formula": "BaSr3Ca12", "space_group": "P4/mmm", "property": "Bader charges", "method": {"name": "r²SCAN, with Bader's analysis of the density", "program": "our DFT code", "known_error": "In our tests on over 100 crystals, our DFT code's and VASP's mean charges of an element differed by 0.01 e in the median, and by about 0.3 e at most, in perchlorates, where our DFT code's match a calculation with all the electrons."}, "notes": ["Sites are numbered by element in the order of the structure's list, and are given only where an element's atoms differ by 0.05 e or more.", "A Bader charge is not an oxidation state: in a salt it's usually smaller, and in an alloy it also counts how the atoms share the space.", "Our own script averages the atoms' charges, and gives any maximum of the density on a bond between two like atoms of a non-metal or metalloid to those atoms.", "Electrons between the atoms, as in an electride, count as an atom's unless the density has a maximum there."], "caution": "The crystal's structure or ground state is in some doubt; see the notes after the results.", "structure": {"cell": {"a": 5.727, "c": 22.868}, "sites": [["Ba", "1a", 0, 0, 0], ["Sr", "1b", 0, 0, 0.5], ["Sr", "2g", 0, 0, 0.2525], ["Ca", "1c", 0.5, 0.5, 0], ["Ca", "1d", 0.5, 0.5, 0.5], ["Ca", "2h", 0.5, 0.5, 0.2527], ["Ca", "4i", 0, 0.5, 0.1287], ["Ca", "4i", 0, 0.5, 0.3761]], "relaxed_in": "r²SCAN", "starting_structure": "a calculated one from the Alexandria database"}, "values": {"mean_charges_e": {"Ba": 0.62, "Sr": 0.89, "Ca": -0.27}, "charges_of_unlike_sites_e": {"Ca1": -0.15, "Ca2": -0.34, "Ca3": -0.31, "Ca4": -0.22, "Ca5": -0.32}, "mean_basin_volumes_Å3": {"Ba": 42.7, "Sr": 32.2, "Ca": 50.9}}, "ground_state": {"method": "r²SCAN", "program": "our DFT code", "energy_above_hull_meV_per_atom": 26, "magnetic_order": "ferromagnetic", "kind_of_order_is_decided_in_this_method": false}, "notes_on_the_results": {"notes": ["The remaining notes are on the crystal's structure and ground state.", "The magnetic order is undecided, since the lowest states are too close to rank with confidence. DFT often gives a metal weak moments that the real one lacks, so this one's may not be real."]}, "run_times": {"this_property": ["Our DFT code, r²SCAN single point with Bader charges (16 atoms, 288 k-points, spin-polarised): 1.7 min on 16 vCPUs (Intel Xeon)."]}}